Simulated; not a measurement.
{"formula": "Ca2ZnF6", "space_group": "P2_1/c", "property": "relaxed structure and formation energy", "method": {"name": "r²SCAN", "program": "dft", "known_error": "On oxides and halides in our tests, it missed measured formation enthalpies by 0.07 eV per atom and volumes by 1% on average. Its competing phases and elements may have used any of our builds. Put on one zero, their energies agreed within 0.13 meV per atom in nine of ten, but about one magnetic run in fifty ended in another state."}, "notes": ["The hull is built from a list of measured and predicted phases of these elements, in the same method. Most of those were relaxed by a learned potential and then loosely by DFT, which in a few left the potential's cell as it was.", "A label such as F1 counts that element's sites, in the structure's order.", "The formation energy is relative to fcc Ca, hcp Zn and F₂ molecules.", "Our list of phases has no other structure of this formula, so none was compared.", "The gap of a halide in r²SCAN is typically 25 to 35% too narrow, by our tests."], "structure": {"cell": {"a": 5.456, "b": 5.793, "c": 8.961, "beta": 119.14}, "sites": [["Ca", "4e", 0.3095, 0.0907, 0.767], ["Zn", "2a", 0, 0, 0], ["F", "4e", 0.0593, 0.083, 0.2282], ["F", "4e", 0.2621, 0.7176, 0.0989], ["F", "4e", 0.355, 0.1728, 0.0538]], "relaxed_in": "r²SCAN", "before_relaxation": {"source": "a calculated one from the Alexandria database", "space_group": "P2_1/c", "cell": {"a": 5.578, "b": 5.824, "c": 9.251, "beta": 118.87}, "sites": [["Ca", "4e", 0.3121, 0.086, 0.7718], ["Zn", "2a", 0, 0, 0], ["F", "4e", 0.046, 0.0958, 0.2196], ["F", "4e", 0.273, 0.7198, 0.1088], ["F", "4e", 0.3509, 0.175, 0.0519]]}}, "values": {"formation_energy_eV_per_atom": -3.618, "energy_above_hull_meV_per_atom": 76, "cohesive_energy_eV_per_atom": 4.83, "band_gap_eV": 6.25, "gap_is_direct": false, "least_direct_gap_eV": 6.28, "density_g_per_cm3": 3.48, "volume_Å3_per_atom": 13.74, "magnetic_order": "none", "dimensions_of_bonding": 3, "is_polar": false, "nearest_neighbours_Å": {"Zn–F": 1.97, "Ca–F": 2.26}, "neighbours": {"Ca": "7 F at 2.26 to 2.50 Å", "Zn": "6 F (2 at 1.97, 2 at 2.02 and 2 at 2.07 Å) [ZnF₆ octahedron, angles 85 to 95°]", "F1": "1 Zn at 1.97 Å and 2 Ca at 2.26 and 2.27 Å", "F2": "1 Zn at 2.07 Å and 2 Ca at 2.27 and 2.33 Å", "F3": "1 Zn at 2.02 Å and 3 Ca (1 at 2.32, 1 at 2.46 and 1 at 2.50 Å)"}, "shortest_distances_of_other_pairs_Å": {"Ca–Zn": 3.2, "Ca–Ca": 3.66}, "lowest_mixture_of_other_formulas": [{"formula": "CaF2", "space_group": "Fm-3m", "share_of_atoms": 0.667, "formation_energy_eV_per_atom": -4.245, "structure_is_from": "the Materials Project"}, {"formula": "ZnF2", "space_group": "P4_2/mnm", "share_of_atoms": 0.333, "formation_energy_eV_per_atom": -2.591, "structure_is_from": "the Materials Project"}], "energy_above_that_mixture_meV_per_atom": 76}, "notes_on_the_results": {"notes": ["DFT reaches this structure both by itself and after a learned potential has taken the relaxation's first steps. No distortion of lower symmetry was looked for, except any that an order of spins or orbitals brings, so the crystal may be unstable against one.", "Through its 7 F, Ca shares edges with 3 Ca and 3 Zn, and corners with 4 Ca and 1 Zn. Through its 6 F, Zn shares edges with 6 Ca, and corners with 2 Ca.", "No moments survive from a start with parallel spins.", "The band gap is indirect, from the zone-boundary point k = (0.5, 0.5, −0.5) to Γ. The least direct gap lies at Γ. Here k is in the reciprocal axes of the conventional cell."]}, "run_times": {"relaxation_and_ground_state": ["The learned potential PET-MAD, first guess at the structure, which DFT may not use (18 atoms): 19 s on 4 vCPUs (AMD EPYC).", "r²SCAN single point, 2 runs (18 atoms, 36 k-points, spin-polarised): 14 to 15 s each on 4 vCPUs (AMD EPYC).", "r²SCAN single point (18 atoms, 168 k-points): 10 s on 16 vCPUs (AMD EPYC).", "r²SCAN relaxation (18 atoms, 36 k-points, 6 steps): 7 s on 16 vCPUs (AMD EPYC).", "r²SCAN relaxation (18 atoms, 24 k-points, 5 steps): 13 s on 4 vCPUs (AMD EPYC).", "r²SCAN single point with band energies (18 atoms, 36 k-points, bands at 92 k-points): 12 s on 16 vCPUs (AMD EPYC).", "r²SCAN single point with band energies (18 atoms, 36 k-points, bands at 10 k-points): 11 s on 4 vCPUs (AMD EPYC).", "Together these used 13 vCPU-minutes."]}}